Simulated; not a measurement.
{"film": "amorphous Ga–Zn oxide (Ga:Zn = 2:1)", "defect": "one added H", "method": "Plane-wave PAW DFT in VASP 6.6.1, with the potentials In_d, Ga_d_GW, Zn, O and H, at 450 eV, in a periodic amorphous cell of about 72 metal atoms, made self-consistent at the one k-point (¼, ¼, ¼). Each run begins with a rough one in PBEsol, which in a charged cell gives a BRMIX warning, as it starts from neutral atoms. Every run is a single point at a structure that r²SCAN relaxed in our DFT code, in a cell that a learned potential had quenched. A defect's structure is a minimum from a search about one site. It needn't be the lowest there, nor its charge the stable one. The cell has one defect for about 100 O, and a uniform background cancels any charge. Its O are matched to the perfect film's by the least movement, which also names any vacant site, and a distance from the defect is from the nearest of that site and its H. The O K edge is the absorption of X-rays by one O's 1s electron, in the dipole approximation, as the mean of three polarisations. The cell is made self-consistent, without spin, with a whole 1s electron or half of one taken from that O and from the cell, in the meta-GGA r²SCAN or LAK. With that density held, the empty levels are found at four special k-points. A line's energy is its level, plus the cost in total energy of the whole hole in the same functional, plus one constant for each method, which puts crystalline ZnO's highest peak at 537.6 eV, the median of seven published spectra, which span 1.1 eV. Lines are Gaussians, 1 eV wide at half height, and there are no vibrations or excitations of a second electron. Everything is for 528 to 548 eV. The edge is where the cross-section first reaches 0.25 Mb, the mean energy is weighted by it, and a peak is a maximum that stands out by 3% of the highest. An initial-state shift is the depth of r²SCAN's 1s level with no hole, less the mean in the perfect cell. For that, the levels of the half of the atoms that lie furthest from the defect are aligned with the perfect cell's. The O is the hydroxyl's, or at a vacancy the one within 4 Å whose level the vacancy changes most, up or down. It's compared with the O at the same site of the perfect film. A film's spectrum would be the mean over all its O. The initial-state shifts aren't corrected for the charged defect's periodic images or background. In, Ga and Zn count as bonded to O within 2.65, 2.35 and 2.5 Å, and to H within 2.45, 2.2 and 2.25, and H to O within 1.3.", "film's_making": "The film is modelled by 8 cubic, periodic and stoichiometric cells of 168 atoms, with no surface and no hydrogen of their own. A learned potential cooled each from a melt, at 10 K/ps from 1,900 to 700 K, at no pressure. r²SCAN relaxed the cells to zero pressure, though a cube keeps a shear stress of about 1 GPa, and aged them: it put a vacancy (neutral, and +2) or a proton at each O, or a hydride beside each metal atom, relaxed, undid that and relaxed again, and kept any form that was over 0.04 eV lower with no O–O or metal–metal bond. A wider search can still find lower ones. A sputtered or ALD film isn't made so, and its structure may differ.", "known_errors": "At three sites in r²SCAN with a whole hole, a 3×3×3 mesh in place of the four k-points changed the cross-section by 1% on average, and moved the edge and peaks by at most 0.1 eV, though a faint peak can come or go. No larger cell was tried, and no second code has repeated a spectrum.", "lab_check": "Six measured peaks of crystalline β-Ga₂O₃, In₂O₃ and Mg(OH)₂ were compared with our nearest ones. On the scale that we had fixed beforehand, from the highest peaks of ZnO and MgO, r²SCAN's with a whole hole were 1.0 eV off on average, or 30% of the peaks' spacing, which misses our bar of 15%. That matched different peaks of MgO, so after seeing the spectra we set the scale here on ZnO alone. On it the miss is 0.5 eV (15%) with a whole hole in either functional, which is no fresh test. Half a hole does as well on the oxides, but gives no separate first peak in the hydroxide. The heights weren't checked, and we found no measured spectrum of a film like these or of a defect.", "series": "O K edges: added H atoms in amorphous Ga–Zn oxide (Ga:Zn = 2:1)", "cell": {"name": "cell 1, site 127", "atoms_with_no_defect": "Ga48 Zn24 O96", "side_Å": 12.83, "film's_density_g/cm³": 5.08}, "charge": "+1", "hydrogen_is": "a hydroxyl", "atoms_within_4_Å_of_the_defect_or_described_below,_by_their_numbers_in_this_cell,_xyz_in_Å": "H 168: 0.00 0.00 0.00; O 125: -0.12 -0.50 0.84; O 74: 0.50 1.41 -1.02; Ga 7: -1.10 0.60 2.08; Zn 59: 1.74 -0.92 1.46; O 108: -2.10 0.98 -1.26; Ga 1: -1.05 2.45 -0.47; O 123: 2.10 1.03 1.48; O 85: 1.57 -1.85 -1.46; Ga 41: 1.76 2.22 0.09; Zn 66: -1.54 -2.14 1.08; Ga 34: 0.55 0.88 -2.79; O 81: -1.97 1.94 1.13; O 134: -0.54 -0.65 -2.88; Ga 21: -0.13 -2.25 -1.99; O 110: -1.51 -2.58 -0.82; O 127: -2.32 -0.77 2.22; O 136: 0.42 3.43 0.57; Ga 32: -2.29 -0.13 -2.67; O 131: -0.11 1.45 3.37; Zn 63: -3.53 1.13 -0.01; O 82: 3.04 -2.25 0.92; O 113: 1.50 -1.62 3.24; Ga 15: 1.68 1.80 3.10", "O": "atom 125", "is": "a hydroxyl's O", "neighbours_(and_how_many_O_each_metal_has)": "Ga at 1.92 Å (4 O), Zn at 2.01 Å (4 O), Zn at 2.18 Å (4 O); H at 0.985 Å", "from_the_defect_Å": 0.98, "in_the_perfect_film": "Ga at 1.82 Å (4 O), Zn at 1.88 Å (4 O), Zn at 1.97 Å (4 O)", "moved_from_there_Å": 0.09, "initial-state_shift_in_r²SCAN_eV": 1.24, "of_which_the_change_from_the_perfect_film_eV": 2.06, "absorption_in_the_perfect_film": {"cross-section_in_Mb_at_every_0.5_eV_from_528_eV": {"r²SCAN, whole hole": "0.00 0.00 0.00 0.00 0.00 0.02 0.07 0.15 0.28 0.44 0.60 0.74 0.80 0.90 1.01 0.90 0.74 0.71 0.76 0.76 0.72 0.70 0.72 0.69 0.59 0.49 0.45 0.44 0.46 0.50 0.50 0.47 0.47 0.45 0.42 0.41 0.39 0.35 0.34 0.36 0.37", "r²SCAN, half a hole": "0.00 0.00 0.00 0.00 0.01 0.03 0.08 0.15 0.25 0.37 0.53 0.63 0.69 0.86 0.99 0.99 0.93 0.90 0.88 0.84 0.83 0.83 0.86 0.87 0.80 0.69 0.58 0.52 0.56 0.62 0.61 0.61 0.59 0.55 0.52 0.50 0.45 0.42 0.43 0.43 0.42", "LAK, whole hole": "0.00 0.00 0.00 0.00 0.00 0.02 0.08 0.16 0.29 0.45 0.60 0.72 0.79 0.91 0.99 0.85 0.70 0.69 0.74 0.74 0.70 0.68 0.72 0.68 0.56 0.46 0.43 0.42 0.45 0.48 0.47 0.44 0.46 0.46 0.43 0.40 0.38 0.34 0.33 0.35 0.36"}, "peaks_in_eV_(and_Mb)": {"r²SCAN, whole hole": "535.0 (1.01), 537.2 (0.77), 542.7 (0.51)", "r²SCAN, half a hole": "535.2 (1.00), 539.3 (0.87), 542.6 (0.62)", "LAK, whole hole": "534.9 (0.99), 537.2 (0.75), 539.1 (0.72), 542.6 (0.49)"}, "edge_eV": {"r²SCAN, whole hole": 531.91, "r²SCAN, half a hole": 532.01, "LAK, whole hole": 531.86}, "mean_energy_eV": {"r²SCAN, whole hole": 538.82, "r²SCAN, half a hole": 539.22, "LAK, whole hole": 538.79}}, "absorption_with_the_defect": {"cross-section_in_Mb_at_every_0.5_eV_from_528_eV": {"r²SCAN, whole hole": "0.00 0.00 0.00 0.00 0.00 0.00 0.00 0.00 0.00 0.00 0.02 0.06 0.14 0.30 0.52 0.73 0.94 1.12 1.36 1.63 1.69 1.36 1.02 0.92 0.82 0.76 0.80 0.75 0.63 0.49 0.38 0.35 0.34 0.32 0.32 0.37 0.40 0.41 0.41 0.41 0.40", "r²SCAN, half a hole": "0.00 0.00 0.00 0.00 0.00 0.00 0.00 0.00 0.00 0.01 0.02 0.06 0.14 0.24 0.36 0.51 0.61 0.75 0.97 1.10 1.17 1.25 1.39 1.42 1.18 1.07 1.10 1.13 1.12 0.89 0.64 0.52 0.45 0.42 0.45 0.48 0.50 0.51 0.50 0.49 0.49", "LAK, whole hole": "0.00 0.00 0.00 0.00 0.00 0.00 0.00 0.00 0.00 0.00 0.01 0.05 0.12 0.27 0.50 0.72 0.94 1.16 1.38 1.63 1.67 1.31 0.96 0.86 0.79 0.73 0.78 0.75 0.64 0.50 0.38 0.33 0.32 0.32 0.32 0.35 0.38 0.40 0.42 0.41 0.39"}, "peaks_in_eV_(and_Mb)": {"r²SCAN, whole hole": "537.8 (1.72)", "r²SCAN, half a hole": "539.3 (1.45), 541.7 (1.14)", "LAK, whole hole": "537.8 (1.71), 541.1 (0.78)"}, "edge_eV": {"r²SCAN, whole hole": 534.38, "r²SCAN, half a hole": 534.53, "LAK, whole hole": 534.44}, "mean_energy_eV": {"r²SCAN, whole hole": 539.74, "r²SCAN, half a hole": 540.54, "LAK, whole hole": 539.74}}, "change_from_the_perfect_film_eV": {"edge": {"r²SCAN, whole hole": 2.47, "r²SCAN, half a hole": 2.52, "LAK, whole hole": 2.58}, "mean energy": {"r²SCAN, whole hole": 0.92, "r²SCAN, half a hole": 1.32, "LAK, whole hole": 0.96}}, "run_times": ["r²SCAN ground state, with core levels and field gradients, in VASP, 2 runs (168 to 169 atoms): 497 to 550 s each on 16 vCPUs (Intel Xeon).", "r²SCAN single point with a core hole, and its absorption at that density, in VASP, 2 runs (168 to 169 atoms): 2,141 to 2,175 s each on 16 vCPUs (AMD EPYC).", "r²SCAN single point with half a core hole, and its absorption at that density, in VASP, 2 runs (168 to 169 atoms): 2,033 to 2,234 s each on 16 vCPUs (AMD EPYC).", "LAK single point with a core hole, and its absorption at that density, in VASP, 2 runs (168 to 169 atoms): 1,942 to 2,645 s each on 16 vCPUs (AMD EPYC, Intel Xeon).", "LAK ground state, with core levels and field gradients, in VASP, 2 runs (168 to 169 atoms): 611 to 700 s each on 16 vCPUs (AMD EPYC, Intel Xeon)."]}